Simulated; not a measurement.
{"formula": "K6AmO6", "space_group": "R-3", "property": "relaxed structure and formation energy", "method": {"name": "r²SCAN", "program": "dft", "known_error": "On compounds of Pa to Cm in our tests, with or without rVV10, it missed over 50 measured formation enthalpies by 0.07 to 0.08 eV per atom and 147 volumes by 2.2% on average."}, "notes": ["DFT took every step of the relaxation. No distortion of lower symmetry was looked for, except any that an order of spins or orbitals brings, so the crystal may be unstable against one.", "The values with spin–orbit coupling rest on a further run, with no atom moved and the spins started along c. All the others leave it out. With Pa to Cm we haven't tested the coupling's effect on the formation energy against measurement, and it can differ much between functionals and between programs.", "The hull is built from a list of measured and predicted phases of these elements, in the same method. Most of those were relaxed by a learned potential and then loosely by DFT, which in a few left the potential's cell as it was.", "In our tests the cohesive energies of Th to Cm missed by up to 1 eV per atom.", "The density takes Am's mass number as 243.", "The formation energy is relative to bcc K, distorted double hcp Am (antiferromagnetic in r²SCAN, unlike the real metal) and O₂ molecules.", "Our list of phases has no other structure of this formula, so none was compared.", "Nearly all the compounds of Am from which the hull is built are copies of like elements' compounds, so a missing competing phase is likelier than usual.", "A partly filled 5f shell has several states in r²SCAN, and a calculation can end in one that is up to 0.1 eV per atom above the lowest, with another gap and another ranking of the magnetic orders. In our tests against measurement, r²SCAN bound trivalent americium too weakly, by about 0.8 eV for each Am atom, and tetravalent by 0.4. So it can make americium divalent where it really isn't.", "The moments on americium are the spins alone, without the orbital moment, which opposes the spin and is usually as large or larger. The real moments on americium, and their order, may be quite different, or they may vanish.", "Americium has no stable isotope, so this crystal is radioactive.", "r²SCAN can choose the wrong magnetic order, or give one to a crystal that really has none."], "caution": "Some of these results are doubtful; see the notes after them.", "values": {"formation_energy_eV_per_atom": -1.796, "energy_above_hull_meV_per_atom": 0, "cohesive_energy_eV_per_atom": 3.68, "band_gap_eV": 0.5, "gap_is_direct": false, "least_direct_gap_eV": 0.53, "density_g_per_cm3": 3.92, "volume_Å3_per_atom": 18.67, "magnetic_order": "ferromagnetic", "kind_of_order_is_decided_in_this_method": false, "net_moment_μB_per_formula_unit": 3.0, "formation_energy_with_spin_orbit_eV_per_atom": -1.859, "band_gap_with_spin_orbit_eV": 0.54, "dimensions_of_bonding": 3, "is_polar": false, "nearest_neighbours_Å": {"Am–O": 2.11, "K–O": 2.62}, "neighbours": {"K": "5 O at 2.62 to 2.96 Å", "Am": "6 O at 2.11 Å [AmO₆ octahedron]", "O": "1 Am at 2.11 Å and 5 K at 2.62 to 2.96 Å"}, "shortest_distances_of_other_pairs_Å": {"K–K": 3.29, "K–Am": 3.67}, "lowest_mixture_of_other_formulas": [{"formula": "K4AmO5", "space_group": "P-1", "share_of_atoms": 0.769, "formation_energy_eV_per_atom": -1.961, "structure_is_by_analogy": true}, {"formula": "K2O", "space_group": "Fm-3m", "share_of_atoms": 0.231, "formation_energy_eV_per_atom": -1.167, "structure_is_from": "the Materials Project"}], "energy_above_that_mixture_meV_per_atom": -18}, "structure": {"cell": {"a": 10.17, "c": 8.129}, "sites": [["K", "18f", 0.0478, 0.2602, 0.6622], ["Am", "3a", 0, 0, 0], ["O", "18f", 0.0368, 0.1845, 0.1499]], "relaxed_in": "r²SCAN", "before_relaxation": {"source": "a guess, made by putting other elements into another crystal's structure, with its cell estimated from like compounds, by learned potentials and a fit to DFT's volumes", "space_group": "R-3", "cell": {"a": 9.463, "c": 9.12}, "sites": [["K", "18f", 0.0467, 0.2506, 0.6812], ["Am", "3a", 0, 0, 0], ["O", "18f", 0.0476, 0.1936, 0.1334]]}}, "notes_on_the_results": {"notes": ["Another state ties with parallel spins, which are shown by convention.", "The crystal's relaxation moved far from the starting structure.", "The magnetic order is undecided, since the lowest states are too close to rank with confidence.", "A distortion to a lower symmetry shifts atoms by up to 0.02 Å, which is averaged out in the structure that is given. Before that averaging, Am has 6 O (2 at 2.09 and 4 at 2.12 Å).", "The band gap is indirect, from the zone-boundary point k = (0.5, 0.5, 0) to Γ. Both edges of the gap belong to the majority spin. The least direct gap within one spin lies at the zone-boundary point k = (0.5, 0.5, 0). r²SCAN puts the filled 5f levels of americium too high and the empty ones too low, so the real gap may be much wider than r²SCAN's, as it was by 1.5 to 2 eV in our tests of three dioxides. Here k is in the reciprocal axes of the conventional cell.", "Spin–orbit coupling changes the gap by at most a third, and on average narrows the direct gaps by under a third of the least one, so the bands are taken not to be inverted by it."]}, "run_times": {"relaxation_and_ground_state": ["r²SCAN single point, 2 runs (13 atoms, spin-polarised): 22 s (100 k-points, light settings) and 27 s (54 k-points) on 4 vCPUs (Intel Xeon).", "r²SCAN single point, 29 runs (spin-polarised): from 9 s (13 atoms, 5×5×5 k-mesh, light settings) to 7.8 min (26 atoms, 72 k-points, light settings) on 16 vCPUs (Intel Xeon), summing to 46 min.", "r²SCAN relaxation, 4 runs (spin-polarised): from 34 s (13 atoms, 176 k-points, 2 steps) to 5.2 min (13 atoms, 96 k-points, 12 steps) on 16 vCPUs (Intel Xeon), summing to 10 min.", "r²SCAN single point with band energies, 3 runs (13 atoms, spin-polarised): from 27 s (60 k-points, bands at 18 k-points) to 70 s (180 k-points, bands at 341 k-points) on 16 vCPUs (Intel Xeon), summing to 2.6 min.", "r²SCAN+SOC single point with band energies, 2 runs (13 atoms, 60 k-points): 4.9 min (bands at 18 k-points) and 7.3 min (with a search for the band edges over many further k-points) on 16 vCPUs (Intel Xeon).", "Together these used 19 vCPU-hours."]}}